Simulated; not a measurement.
{"subject": "A step of wet etching: the Ge–O bond of Ge(OH)₂F–OGe(OH)₃, attacked in water by H₃O⁺ (hydrolysis), with 3 further water molecules", "context": "The cluster is a free molecule that stands for one site of GeO₂, with no lattice to hold it. The etchant is met in acid baths. Clusters and etchants are crossed systematically, so this needn't be a workable etch, and one step's rate isn't a film's etch rate.", "cluster_smiles": "[OH][Ge]([OH])([OH])[O:2][Ge:1]([OH])([OH])[F]", "etchant_smiles": "[OH3+:3]", "numbered_atoms": "1 is the centre, 2 leaves it, and 3 or an atom like it attacks. Protons on N, O, S and halogens are free to move, so the names are of the starting forms.", "total_charge": 1, "method": {"search": "A learned potential (OrbMol-v2), with a correction for the solvent that we fitted to DFT, searched at random for the complexes, intermediates and saddles, with protons passing directly or by way of the other molecules. It kept only paths on which the named etchant breaks the named bond, though a water may bind the centre too, and which leave the cluster's other bonds whole. So an attack by another of the molecules, on another bond or on a capping group may be faster. Most of that search ran on a quicker network that we taught to copy the potential, which then refined the lowest. All structures are closed shells, so no path by way of radicals, or of the solid's own electrons and holes, was searched.", "structures_and_vibrations": "B3LYP-D4 in PySCF, in a C-PCM continuum of water with SMD's radii (but at least 2 Å for metals), then converged the lowest candidates, followed each saddle downhill to both its ends by relaxations in short steps, and gave the vibrations, by differences of its forces. Its basis is def2-SVP on H to F, and def2-TZVP on heavier atoms without the main groups' f functions, with diffuse functions on N, chalcogens and halogens. Every structure, vibration and energy here is from DFT or beyond. ", "energies": "Final energies are single points by PySCF, in the def2-TZVPD basis with density fitting, in SMD's continuum of water at 25 °C, with SMD18's radii for Br and I and at least 2 Å for each metal. Elements past Kr have def2's scalar-relativistic core potentials, and there is no other relativity, no spin–orbit coupling and no counterpoise correction. The second continuum is C-PCM, with 1.2 times the van der Waals radii (1.32 Å for H, and at least 2.4 Å for metals) and no surface tensions. The values in a vacuum are on the same structures. There most ions with two or more negative charges don't bind their last electrons, which only the basis holds in. CCSD(T) is a composite estimate of its basis limit in a vacuum, with ωB97M-V's solvation energy added: Hartree–Fock in quadruple zeta, MP2's correlation extrapolated from triple and quadruple zeta (both by PySCF), and Psi4's DLPNO-CCSD(T) less its local MP2 in triple zeta, with its normal cut-offs, but for a tight one on pairs and looser ones on triples. The bases are jun-cc-pV(n+d)Z for H, B to F and Al to Cl, cc-pwCVnZ for the d block, and aug-cc-pwCVnZ less its highest diffuse shell for the heavier p block, with core potentials from Cu on. The d block's outer cores and the heavier p block's d shells are correlated, and other cores are frozen. On 14 small reactions of ours, the local approximation was 0.014 eV (0.6% of their mean size) from canonical CCSD(T) on average, and at most 0.04 eV (3%), and bound every complex a little too weakly.", "charges_and_bond_orders": "Charges, Wiberg's bond orders (both in intrinsic atomic orbitals) and frontier levels are ωB97M-V's in SMD. Atoms are numbered by their lines in that point's own structure, and angles are in degrees.", "free_energies": "A free energy adds to each method's energy the zero-point and thermal terms of a rigid rotor and harmonic oscillator, with Grimme's free-rotor entropy for soft modes, at 1 mol/L. Each state is the lowest arrangement that was found for it, with no symmetry number or entropy of conformers, so values are for one bond. Changes of conformer and of hydrogen bonds, the moves of protons away from an intermediate's centre or within the reactants' and products' complexes, and a metal's uptake of water are all taken to be fast.", "barriers_and_rates": "The barrier is the largest rise in free energy along the path, from the separate reactants, their complex, or any intermediate that is reached before that rise's top. B3LYP-D4, with estimated thermal terms, judges which minima off the path are so reached. But where such a minimum seemed deep enough to raise the barrier, and its way in lay within about 30 kJ/mol of that top, ωB97M-V at 25 °C settles it for all methods. Every method's barrier is along the path that is lowest by ωB97M-V, which needn't be its own lowest. Rates are Eyring's, with no tunnelling or recrossing. The continuum is that of pure water at 25 °C at every temperature, which is a rough stand-in for a hot or concentrated bath, and its own entropy is counted in the energy. Bringing molecules together costs a gas's entropy here, so a barrier from the separate reactants probably grows too fast with temperature, by roughly 15 kJ/mol in 100 K, and these rates give no reliable activation energy."}, "known_errors": "These calculations missed their check against measurements, in every method. On 31 measured rates of molecules in water, ωB97M-V's barriers are 13 kJ/mol (17%) off on average, which is over a hundredfold in rate. It orders 49 of 53 clearly different pairs of molecules' rates rightly, but its differences are about as far off as the measured ones are large. Against 19 etch rates of Si, Ge and their compounds, each taken as one site's barrier, it's 27 kJ/mol (30%) off, and orders only 16 of 21 clear pairs rightly, so it doesn't predict selectivities. Its 22 activation energies are 30 kJ/mol (51%) too low on average. No molecule tested an oxidation, fluoride's attack on Si, or any bond of Si or Ge but Si–O, and nothing tested HfO₂, ZrO₂, a low-k film or any III–V compound but AlN. H₃O⁺ has to stay beside the bond, and one of its own few waters attacks, so its barrier is probably higher than in a bath. Water's own path also runs in such a bath, so a barrier above water's doesn't mean that this etchant slows the step. In our own tests, three new searches in place of the one, with an earlier and less thorough way of following them up, moved 102 barriers by 4 kJ/mol (6%) on average, 13 of them by over 10, and by at most 26. Converging and vibrating the structures again in a triple-zeta basis on every atom moved 21 smaller cases' barriers by 1.2 kJ/mol (1.4%) on average, and by at most 4. The forces leave out the grid's response. Adding it, on a finer grid, moved 34 structures' free energies by 0.3 kJ/mol on average (0.4% of a typical barrier), and by at most 3.", "separate_reactants": {"about": "The zero of every level is the cluster alone at 1 mol/L, and the etchant together with its waters at 1 mol/L, each in the continuum.", "cluster": {"centre": "Ge6", "centre's_charge": 1.86, "centre's_neighbours": [{"atoms": "Ge6–O5", "group": "O(Ge), which leaves", "length_ang": 1.763, "bond_order": 0.77, "charge": -0.94, "hydrogen_bonds_accepted": 0}, {"atoms": "Ge6–O7", "group": "OH", "length_ang": 1.755, "bond_order": 0.82, "charge": -0.85, "hydrogen_bonds_accepted": 0, "angle_from_the_leaving_atom": 114}, {"atoms": "Ge6–O8", "group": "OH", "length_ang": 1.757, "bond_order": 0.82, "charge": -0.86, "hydrogen_bonds_accepted": 0, "angle_from_the_leaving_atom": 113}, {"atoms": "Ge6–F9", "group": "F", "length_ang": 1.762, "bond_order": 0.62, "charge": -0.57, "hydrogen_bonds_accepted": 0, "angle_from_the_leaving_atom": 105}], "highest_filled_eV": -11.719, "lowest_empty_eV": 0.201}, "etchant_with_its_waters": {"molecules": "H₃O⁺ + 3 H₂O", "highest_filled_eV": -12.24, "imaginary_modes_counted_as_real_per_cm": ["30i"]}}, "mechanism": "associative: the centre takes a new group, and the bond breaks afterwards", "lowest_path_found": [{"point": "the reactants' complex", "molecules": "Ge₂H₅O₆F + H₃O⁺ + 3 H₂O", "energy_without_thermal_terms_by_ωB97M-V_kJ_per_mol": -58.9, "centre": "Ge6", "centre's_charge": 1.85, "centre's_neighbours": [{"atoms": "Ge6–O5", "group": "O(Ge), which leaves", "length_ang": 1.762, "bond_order": 0.76, "charge": -0.93, "hydrogen_bonds_accepted": 0}, {"atoms": "Ge6–O7", "group": "OH", "length_ang": 1.763, "bond_order": 0.79, "charge": -0.84, "hydrogen_bonds_accepted": 1, "angle_from_the_leaving_atom": 113}, {"atoms": "Ge6–O8", "group": "OH", "length_ang": 1.751, "bond_order": 0.83, "charge": -0.87, "hydrogen_bonds_accepted": 0, "angle_from_the_leaving_atom": 115}, {"atoms": "Ge6–F9", "group": "F", "length_ang": 1.755, "bond_order": 0.64, "charge": -0.57, "hydrogen_bonds_accepted": 0, "angle_from_the_leaving_atom": 104}]}, {"point": "saddle 1", "what": "Between the two ends of its descents, Ge6–O11 forms.", "unstable_mode_per_cm": "92i", "that_mode_mostly_changes": ["Ge6–O11"], "free_energy_at_25_C_kJ_per_mol": {"ωB97M-V": 42.2, "PBE0-D3(BJ)": 38.3, "r²SCAN-D4": 35.2, "LC-ωPBE-D3(BJ)": 47.4, "ωB97M-V in C-PCM": 54.8}, "energy_without_thermal_terms_by_ωB97M-V_kJ_per_mol": -42.0, "centre": "Ge6", "centre's_charge": 1.84, "centre's_neighbours": [{"atoms": "Ge6–O5", "group": "O(Ge), which leaves", "length_ang": 1.761, "bond_order": 0.75, "charge": -0.92, "hydrogen_bonds_accepted": 0}, {"atoms": "Ge6–O7", "group": "OH", "length_ang": 1.769, "bond_order": 0.77, "charge": -0.82, "hydrogen_bonds_accepted": 1, "angle_from_the_leaving_atom": 116}, {"atoms": "Ge6–O8", "group": "OH", "length_ang": 1.757, "bond_order": 0.82, "charge": -0.85, "hydrogen_bonds_accepted": 0, "angle_from_the_leaving_atom": 113}, {"atoms": "Ge6–F9", "group": "F", "length_ang": 1.761, "bond_order": 0.62, "charge": -0.58, "hydrogen_bonds_accepted": 0, "angle_from_the_leaving_atom": 104}, {"atoms": "Ge6–O11", "group": "OH₂", "length_ang": 2.838, "bond_order": 0.07, "charge": -0.78, "hydrogen_bonds_accepted": 1, "angle_from_the_leaving_atom": 80}]}, {"point": "intermediate 1", "what": "an adduct", "molecules": "Ge₂H₇O₇F + H₃O⁺ + 2 H₂O", "free_energy_at_25_C_kJ_per_mol": {"ωB97M-V": 24.5, "PBE0-D3(BJ)": 22.4, "r²SCAN-D4": 15.6, "LC-ωPBE-D3(BJ)": 27.5, "ωB97M-V in C-PCM": 30.6}, "energy_without_thermal_terms_by_ωB97M-V_kJ_per_mol": -62.3, "centre": "Ge6", "centre's_charge": 1.8, "centre's_neighbours": [{"atoms": "Ge6–O5", "group": "O(Ge), which leaves", "length_ang": 1.778, "bond_order": 0.71, "charge": -0.93, "hydrogen_bonds_accepted": 0}, {"atoms": "Ge6–O7", "group": "OH", "length_ang": 1.777, "bond_order": 0.78, "charge": -0.86, "hydrogen_bonds_accepted": 0, "angle_from_the_leaving_atom": 117}, {"atoms": "Ge6–O8", "group": "OH", "length_ang": 1.804, "bond_order": 0.69, "charge": -0.81, "hydrogen_bonds_accepted": 1, "angle_from_the_leaving_atom": 121}, {"atoms": "Ge6–F9", "group": "F", "length_ang": 1.826, "bond_order": 0.53, "charge": -0.62, "hydrogen_bonds_accepted": 0, "angle_from_the_leaving_atom": 95}, {"atoms": "Ge6–O11", "group": "OH₂", "length_ang": 2.04, "bond_order": 0.37, "charge": -0.68, "hydrogen_bonds_accepted": 0, "angle_from_the_leaving_atom": 85}]}, {"point": "saddle 2", "what": "Between the two ends of its descents, H23 moves from O11 to O10.", "unstable_mode_per_cm": "532i", "that_mode_mostly_changes": ["O11–H23", "O10–H23"], "free_energy_at_25_C_kJ_per_mol": {"ωB97M-V": 40.4, "PBE0-D3(BJ)": 34.4, "r²SCAN-D4": 23.5, "LC-ωPBE-D3(BJ)": 40.7, "ωB97M-V in C-PCM": 50.2}, "energy_without_thermal_terms_by_ωB97M-V_kJ_per_mol": -36.7, "centre": "Ge6", "centre's_charge": 1.79, "centre's_neighbours": [{"atoms": "Ge6–O5", "group": "O(Ge), which leaves", "length_ang": 1.79, "bond_order": 0.69, "charge": -0.93, "hydrogen_bonds_accepted": 0}, {"atoms": "Ge6–O7", "group": "OH", "length_ang": 1.8, "bond_order": 0.73, "charge": -0.83, "hydrogen_bonds_accepted": 1, "angle_from_the_leaving_atom": 118}, {"atoms": "Ge6–O8", "group": "OH", "length_ang": 1.825, "bond_order": 0.66, "charge": -0.8, "hydrogen_bonds_accepted": 1, "angle_from_the_leaving_atom": 119}, {"atoms": "Ge6–F9", "group": "F", "length_ang": 1.843, "bond_order": 0.51, "charge": -0.63, "hydrogen_bonds_accepted": 0, "angle_from_the_leaving_atom": 91}, {"atoms": "Ge6–O11", "group": "OH", "length_ang": 1.918, "bond_order": 0.5, "charge": -0.77, "hydrogen_bonds_accepted": 1, "angle_from_the_leaving_atom": 92}], "other_changing_bonds": [{"atoms": "O10–H23", "length_ang": 1.191, "bond_order": 0.43}, {"atoms": "O11–H23", "length_ang": 1.225, "bond_order": 0.4}]}, {"point": "intermediate 2", "what": "an adduct", "molecules": "Ge₂H₆O₇F⁻ + 2 H₃O⁺ + H₂O", "free_energy_at_25_C_kJ_per_mol": {"ωB97M-V": 38.1, "PBE0-D3(BJ)": 34.6, "r²SCAN-D4": 24.2, "LC-ωPBE-D3(BJ)": 38.8, "ωB97M-V in C-PCM": 44.6}, "energy_without_thermal_terms_by_ωB97M-V_kJ_per_mol": -40.0, "centre": "Ge6", "centre's_charge": 1.78, "centre's_neighbours": [{"atoms": "Ge6–O5", "group": "O(Ge), which leaves", "length_ang": 1.921, "bond_order": 0.49, "charge": -0.88, "hydrogen_bonds_accepted": 1}, {"atoms": "Ge6–O7", "group": "OH", "length_ang": 1.8, "bond_order": 0.71, "charge": -0.85, "hydrogen_bonds_accepted": 1, "angle_from_the_leaving_atom": 89}, {"atoms": "Ge6–O8", "group": "OH", "length_ang": 1.79, "bond_order": 0.75, "charge": -0.88, "hydrogen_bonds_accepted": 0, "angle_from_the_leaving_atom": 89}, {"atoms": "Ge6–F9", "group": "F", "length_ang": 1.855, "bond_order": 0.5, "charge": -0.64, "hydrogen_bonds_accepted": 0, "angle_from_the_leaving_atom": 178}, {"atoms": "Ge6–O11", "group": "OH", "length_ang": 1.82, "bond_order": 0.66, "charge": -0.81, "hydrogen_bonds_accepted": 1, "angle_from_the_leaving_atom": 88}]}, {"point": "saddle 3", "what": "Between the two ends of its descents, H24 moves from O12 to O5.", "unstable_mode_per_cm": "284i", "that_mode_mostly_changes": ["O5–H24", "O12–H24"], "free_energy_at_25_C_kJ_per_mol": {"ωB97M-V": 37.3, "PBE0-D3(BJ)": 33.5, "r²SCAN-D4": 23.4, "LC-ωPBE-D3(BJ)": 37.9, "ωB97M-V in C-PCM": 43.5}, "energy_without_thermal_terms_by_ωB97M-V_kJ_per_mol": -40.5, "note": "By ωB97M-V, with the thermal terms, it lies under a neighbouring minimum, and so is no barrier from that side.", "centre": "Ge6", "centre's_charge": 1.78, "centre's_neighbours": [{"atoms": "Ge6–O5", "group": "O(Ge), which leaves", "length_ang": 1.93, "bond_order": 0.48, "charge": -0.87, "hydrogen_bonds_accepted": 1}, {"atoms": "Ge6–O7", "group": "OH", "length_ang": 1.799, "bond_order": 0.72, "charge": -0.85, "hydrogen_bonds_accepted": 1, "angle_from_the_leaving_atom": 89}, {"atoms": "Ge6–O8", "group": "OH", "length_ang": 1.817, "bond_order": 0.66, "charge": -0.81, "hydrogen_bonds_accepted": 1, "angle_from_the_leaving_atom": 88}, {"atoms": "Ge6–F9", "group": "F", "length_ang": 1.853, "bond_order": 0.5, "charge": -0.64, "hydrogen_bonds_accepted": 0, "angle_from_the_leaving_atom": 179}, {"atoms": "Ge6–O11", "group": "OH", "length_ang": 1.789, "bond_order": 0.75, "charge": -0.88, "hydrogen_bonds_accepted": 0, "angle_from_the_leaving_atom": 88}], "other_changing_bonds": [{"atoms": "O5–H24", "length_ang": 1.266, "bond_order": 0.36}, {"atoms": "O12–H24", "length_ang": 1.154, "bond_order": 0.47}]}, {"point": "intermediate 3", "what": "an adduct", "molecules": "Ge₂H₇O₇F + H₃O⁺ + 2 H₂O", "free_energy_at_25_C_kJ_per_mol": {"ωB97M-V": 32.2, "PBE0-D3(BJ)": 31.6, "r²SCAN-D4": 24.1, "LC-ωPBE-D3(BJ)": 35.3, "ωB97M-V in C-PCM": 36.3}, "energy_without_thermal_terms_by_ωB97M-V_kJ_per_mol": -49.1, "centre": "Ge6", "centre's_charge": 1.8, "centre's_neighbours": [{"atoms": "Ge6–O5", "group": "OH(Ge), which leaves", "length_ang": 2.027, "bond_order": 0.38, "charge": -0.8, "hydrogen_bonds_accepted": 0}, {"atoms": "Ge6–O7", "group": "OH", "length_ang": 1.779, "bond_order": 0.77, "charge": -0.86, "hydrogen_bonds_accepted": 0, "angle_from_the_leaving_atom": 90}, {"atoms": "Ge6–O8", "group": "OH", "length_ang": 1.791, "bond_order": 0.73, "charge": -0.85, "hydrogen_bonds_accepted": 1, "angle_from_the_leaving_atom": 85}, {"atoms": "Ge6–F9", "group": "F", "length_ang": 1.821, "bond_order": 0.54, "charge": -0.62, "hydrogen_bonds_accepted": 0, "angle_from_the_leaving_atom": 178}, {"atoms": "Ge6–O11", "group": "OH", "length_ang": 1.808, "bond_order": 0.68, "charge": -0.81, "hydrogen_bonds_accepted": 1, "angle_from_the_leaving_atom": 86}]}, {"point": "saddle 4", "what": "Between the two ends of its descents, Ge6–O5 breaks.", "unstable_mode_per_cm": "54i", "that_mode_mostly_changes": ["O5–Ge6"], "free_energy_at_25_C_kJ_per_mol": {"ωB97M-V": 49.0, "PBE0-D3(BJ)": 45.9, "r²SCAN-D4": 42.4, "LC-ωPBE-D3(BJ)": 53.7, "ωB97M-V in C-PCM": 61.0}, "energy_without_thermal_terms_by_ωB97M-V_kJ_per_mol": -34.1, "centre": "Ge6", "centre's_charge": 1.84, "centre's_neighbours": [{"atoms": "Ge6–O5", "group": "OH(Ge), which leaves", "length_ang": 2.673, "bond_order": 0.1, "charge": -0.84, "hydrogen_bonds_accepted": 0}, {"atoms": "Ge6–O7", "group": "OH", "length_ang": 1.794, "bond_order": 0.7, "charge": -0.8, "hydrogen_bonds_accepted": 2, "angle_from_the_leaving_atom": 81}, {"atoms": "Ge6–O8", "group": "OH", "length_ang": 1.76, "bond_order": 0.82, "charge": -0.85, "hydrogen_bonds_accepted": 0, "angle_from_the_leaving_atom": 73}, {"atoms": "Ge6–F9", "group": "F", "length_ang": 1.766, "bond_order": 0.62, "charge": -0.58, "hydrogen_bonds_accepted": 0, "angle_from_the_leaving_atom": 174}, {"atoms": "Ge6–O12", "group": "OH", "length_ang": 1.76, "bond_order": 0.8, "charge": -0.83, "hydrogen_bonds_accepted": 1, "angle_from_the_leaving_atom": 83}]}, {"point": "the products' complex", "molecules": "GeH₄O₄ + GeH₃O₃F + H₃O⁺ + 2 H₂O", "energy_without_thermal_terms_by_ωB97M-V_kJ_per_mol": -42.6, "centre": "Ge6", "centre's_charge": 1.87, "centre's_neighbours": [{"atoms": "Ge6–O5", "group": "OH(Ge), which leaves", "length_ang": 3.682, "bond_order": 0, "charge": -0.83, "hydrogen_bonds_accepted": 1}, {"atoms": "Ge6–O7", "group": "OH", "length_ang": 1.757, "bond_order": 0.8, "charge": -0.83, "hydrogen_bonds_accepted": 1}, {"atoms": "Ge6–O8", "group": "OH", "length_ang": 1.748, "bond_order": 0.84, "charge": -0.86, "hydrogen_bonds_accepted": 0}, {"atoms": "Ge6–F9", "group": "F", "length_ang": 1.754, "bond_order": 0.64, "charge": -0.57, "hydrogen_bonds_accepted": 0}, {"atoms": "Ge6–O12", "group": "OH", "length_ang": 1.779, "bond_order": 0.74, "charge": -0.82, "hydrogen_bonds_accepted": 1}]}], "barrier": {"range_over_the_methods_kJ_per_mol": 18.6, "that_range_as_percent_of_ωB97M-V's_barrier": 38, "by_ωB97M-V_it_runs": "from the separate reactants to saddle 4", "its_parts_by_ωB97M-V_kJ_per_mol": {"energy_in_a_vacuum": -28.1, "the_continuum": -5.9, "zero_point_energy": 16.7, "thermal_enthalpy": -8.6, "minus_T_times_entropy": 75.0}, "the_same_rise_by_the_structures'_B3LYP-D4_kJ_per_mol": 35.8}, "rates": [{"celsius": 25, "barrier_by_ωB97M-V_kJ_per_mol": 49.0, "log10_of_the_rate_per_second_with_1_mol_per_L_of_etchant": {"ωB97M-V": 4.2, "PBE0-D3(BJ)": 4.7, "r²SCAN-D4": 5.4, "LC-ωPBE-D3(BJ)": 3.4, "ωB97M-V in C-PCM": 2.1}, "log10_of_the_dilute_rate_constant_from_the_separate_reactants_by_ωB97M-V_L_per_mol_s": 4.2}, {"celsius": 80, "barrier_by_ωB97M-V_kJ_per_mol": 62.2, "log10_of_the_rate_per_second_with_1_mol_per_L_of_etchant": {"ωB97M-V": 3.7, "PBE0-D3(BJ)": 4.1, "r²SCAN-D4": 4.6, "LC-ωPBE-D3(BJ)": 3.0, "ωB97M-V in C-PCM": 1.9}}, {"celsius": 160, "barrier_by_ωB97M-V_kJ_per_mol": 81.3, "log10_of_the_rate_per_second_with_1_mol_per_L_of_etchant": {"ωB97M-V": 3.2, "PBE0-D3(BJ)": 3.5, "r²SCAN-D4": 4.0, "LC-ωPBE-D3(BJ)": 2.6, "ωB97M-V in C-PCM": 1.7}}], "net_reaction": {"about": "That bond's reaction with the neutral reagent, between separate molecules in the continuum with no explicit water, each at 1 mol/L but for water, which is pure. Against eight measured equilibria, ωB97M-V's net reactions are 28 kJ/mol (109%) too favourable for the four in which HF replaces a borate's OH, and 6 (47%) off on average for the rest.", "smiles": "O + [OH][Ge]([OH])([OH])[O][Ge]([OH])([OH])[F] >> [OH][Ge]([OH])([OH])[F] + [OH][Ge]([OH])([OH])[OH]", "free_energy_at_25_C_kJ_per_mol": {"ωB97M-V": -7.9, "PBE0-D3(BJ)": -8.0, "r²SCAN-D4": -8.4, "LC-ωPBE-D3(BJ)": -7.7, "CCSD(T)": -7.2, "ωB97M-V in C-PCM": -3.8}, "energy_without_thermal_terms_by_ωB97M-V_kJ_per_mol": 12.9}, "starts_in_the_search": 10471, "series": ["Ge–OGe(OH)₃, with OH or F on the centre, in which what changes is the number of F groups on the centre", "M(OH)₂F–OM(OH)₃, in which what changes is the element M", "Ge(OH)₂F–OGe(OH)₃ with each etchant"], "structures_ang": {"the separate cluster": ["O -2.410 1.305 -0.679", "Ge -1.306 -0.068 -0.592", "O -0.067 -0.122 -1.870", "O -2.425 -1.432 -0.581", "O -0.328 -0.014 0.893", "Ge 1.420 -0.053 1.120", "O 2.001 1.114 2.296", "O 2.321 0.179 -0.370", "F 1.769 -1.657 1.758", "H -1.946 2.159 -0.701", "H -0.418 -0.167 -2.775", "H -1.972 -2.291 -0.551", "H 1.644 0.965 3.189", "H 1.718 0.082 -1.139"], "the reactants' complex": ["O -1.302 -0.828 -0.909", "Ge -0.436 -2.031 0.069", "O 0.999 -2.572 -0.828", "O -1.570 -3.321 0.468", "O 0.199 -1.301 1.552", "Ge 0.785 0.312 1.953", "O -0.399 1.583 1.654", "O 2.364 0.711 1.309", "F 1.032 0.255 3.689", "O 2.491 -0.294 -1.234", "O 0.177 3.005 -0.621", "O 0.335 0.906 -2.022", "O -2.797 0.672 0.770", "H -1.938 -0.299 -0.356", "H 0.790 -3.124 -1.601", "H -1.162 -4.036 0.986", "H -1.302 1.237 1.421", "H 2.485 0.371 0.385", "H 1.239 0.497 -1.794", "H 3.303 -0.327 -1.763", "H 2.147 -1.216 -1.170", "H -0.566 3.580 -0.862", "H -0.052 2.621 0.260", "H -0.346 0.263 -1.642", "H 0.253 1.795 -1.482", "H -3.362 1.363 0.388", "H -3.368 0.179 1.381"], "saddle 1": ["O -3.160 -2.195 0.260", "Ge -1.937 -0.926 0.236", "O -2.603 0.731 0.217", "O -0.920 -0.849 1.689", "O -1.037 -1.296 -1.234", "Ge 0.175 -0.478 -2.217", "O 0.888 0.980 -1.511", "O 1.222 -1.589 -3.087", "F -0.766 0.226 -3.529", "O -0.604 2.412 0.073", "O 1.865 -1.877 -0.416", "O 0.533 1.429 2.137", "O 2.600 0.616 0.501", "H -3.717 -2.167 1.056", "H -3.321 0.853 -0.428", "H -0.439 -1.674 1.868", "H -1.468 1.888 0.094", "H 1.767 -2.046 -2.416", "H -0.142 2.159 0.957", "H 0.470 1.823 3.022", "H 1.614 0.822 -0.840", "H 1.257 -2.299 0.210", "H 2.243 -1.110 0.064", "H 3.464 1.052 0.553", "H -0.047 1.944 -0.637", "H 2.048 0.982 1.229", "H 0.012 0.589 2.152"], "intermediate 1": ["O 1.643 -1.404 -0.998", "Ge 0.830 -1.806 0.535", "O -0.807 -2.337 0.086", "O 1.724 -2.992 1.496", "O 0.588 -0.457 1.623", "Ge 0.785 1.305 1.493", "O 0.871 2.225 3.011", "O 0.489 2.147 -0.075", "F 2.590 1.257 1.220", "O -1.247 1.177 -1.731", "O -1.233 1.388 1.780", "O -2.485 -0.215 0.074", "O 0.086 -0.515 -3.056", "H 2.567 -1.122 -0.895", "H -0.831 -2.971 -0.650", "H 1.915 -3.809 1.004", "H 1.794 2.447 3.216", "H -0.567 1.607 -1.107", "H -1.842 0.630 -1.119", "H 1.331 2.328 -0.526", "H -0.714 0.502 -2.319", "H -1.625 2.276 1.726", "H -1.767 0.791 1.176", "H -3.436 -0.398 0.114", "H -2.010 -1.085 0.076", "H 0.617 -0.121 -3.766", "H 0.733 -0.848 -2.387"], "saddle 2": ["O 0.283 2.036 3.122", "Ge -0.117 0.796 1.927", "O 0.249 -0.843 2.526", "O -1.863 1.007 1.599", "O 0.797 1.003 0.457", "Ge 0.558 0.715 -1.294", "O 1.732 -0.363 -2.129", "O -0.867 1.486 -2.134", "F 1.577 2.194 -1.707", "O 0.301 -2.539 0.440", "O -0.594 -0.779 -0.948", "O -2.891 1.615 -0.668", "O 2.720 -2.419 -0.575", "H 1.146 1.888 3.543", "H -0.189 -1.055 3.368", "H -2.381 1.266 2.380", "H 2.459 0.165 -2.501", "H -0.628 2.353 -2.503", "H 2.990 -3.166 -1.132", "H 1.258 -2.613 0.132", "H 0.325 -2.077 1.319", "H -1.025 -1.129 -1.743", "H -0.158 -1.705 -0.274", "H -3.542 0.934 -0.918", "H -2.081 1.564 -1.339", "H 2.456 -1.703 -1.202", "H -2.516 1.368 0.254"], "intermediate 2": ["O 1.550 0.517 -2.724", "Ge 0.001 0.074 -2.000", "O -0.937 1.521 -1.503", "O -0.811 -0.891 -3.232", "O 0.222 -0.810 -0.481", "Ge -1.096 -1.824 0.480", "O -2.169 -1.728 -0.963", "O 0.114 -3.126 0.686", "F -2.385 -2.754 1.437", "O -0.786 1.917 1.051", "O -1.140 -0.492 1.720", "O 2.204 -0.252 0.818", "O 1.795 2.261 1.499", "H 2.005 1.223 -2.234", "H -1.028 2.210 -2.182", "H -1.505 -1.405 -2.767", "H -3.026 -2.150 -0.793", "H -0.258 -3.841 1.227", "H 2.221 2.928 0.933", "H -0.873 1.886 0.041", "H 0.179 2.120 1.249", "H -1.803 -0.669 2.408", "H -0.953 0.939 1.365", "H 1.305 -0.517 0.209", "H 3.000 -0.349 0.267", "H 2.043 2.492 2.411", "H 2.131 0.719 1.078"], "saddle 3": ["O -1.000 1.713 -1.388", "Ge -0.270 0.212 -2.032", "O -1.354 -0.698 -3.085", "O 1.185 0.713 -2.896", "O 0.127 -0.711 -0.567", "Ge -1.032 -1.762 0.563", "O -2.281 -1.722 -0.732", "O -0.975 -0.414 1.780", "F -2.143 -2.738 1.679", "O -0.563 1.998 1.146", "O 0.253 -3.006 0.618", "O 2.301 -0.246 0.389", "O 2.053 2.213 1.370", "H -1.114 2.433 -2.031", "H -1.927 -1.234 -2.489", "H 1.588 -0.006 -3.411", "H -3.091 -2.179 -0.455", "H -1.538 -0.597 2.550", "H 2.463 2.900 0.817", "H -0.746 2.008 0.149", "H 0.426 2.153 1.261", "H -0.017 -3.732 1.203", "H -0.747 1.021 1.444", "H 1.263 -0.475 -0.060", "H 2.273 0.669 0.799", "H 2.385 2.368 2.271", "H 2.482 -0.878 1.107"], "intermediate 3": ["O -0.693 -2.191 0.171", "Ge -1.655 -0.822 0.782", "O -2.144 -0.960 2.465", "O -3.041 -0.631 -0.285", "O -0.513 0.558 0.607", "Ge 1.100 1.022 1.745", "O 0.539 2.709 1.836", "O 0.483 -0.241 2.854", "F 2.574 1.386 2.750", "O 1.413 -1.445 -1.164", "O 2.087 0.522 0.315", "O 0.497 -0.318 -3.325", "O -0.503 1.660 -1.661", "H -1.187 -3.015 0.021", "H -1.347 -0.765 3.006", "H -3.706 -0.014 0.067", "H -0.321 2.820 1.400", "H 1.071 -0.363 3.617", "H 1.720 -0.658 -0.574", "H 1.085 -1.048 -2.039", "H 0.607 -1.835 -0.696", "H -0.522 1.008 -0.335", "H 3.038 0.600 0.499", "H -0.149 -0.854 -3.815", "H 1.165 -0.054 -3.979", "H -1.396 1.923 -1.932", "H -0.202 1.004 -2.332"], "saddle 4": ["O 2.733 0.298 2.743", "Ge 1.844 -0.189 1.298", "O 2.310 -1.800 0.755", "O 2.327 0.966 0.016", "O 0.079 -0.231 1.482", "Ge -1.525 -1.517 -0.227", "O 0.054 -1.874 -1.001", "O -1.800 -2.227 1.360", "F -2.620 -2.492 -1.211", "O -0.940 1.391 -2.717", "O 1.201 0.172 -2.221", "O -2.104 0.108 -0.578", "O -1.516 1.933 1.360", "H 2.501 -0.228 3.527", "H 1.636 -2.114 0.115", "H 2.227 1.900 0.269", "H 0.022 -2.689 -1.534", "H -1.201 -1.789 1.993", "H 0.366 0.760 -2.460", "H -1.204 2.797 1.045", "H -1.474 0.994 -1.985", "H -0.353 0.654 1.589", "H 1.675 0.603 -1.441", "H 0.808 -0.672 -1.837", "H -1.961 0.774 0.143", "H -2.153 2.124 2.067", "H -0.932 2.347 -2.549"], "the products' complex": ["O 2.781 -0.027 2.684", "Ge 1.279 -0.151 1.765", "O 1.509 -1.097 0.300", "O 0.889 1.524 1.277", "O -0.048 -0.916 2.678", "Ge -2.287 -1.247 -0.226", "O -0.795 -1.395 -1.142", "O -2.172 -1.993 1.350", "F -3.546 -2.156 -1.041", "O -0.778 2.080 -0.630", "O 0.118 0.707 -2.575", "O -2.797 0.458 -0.248", "O 2.643 0.251 -1.868", "H 3.025 -0.857 3.129", "H 0.660 -1.272 -0.183", "H 0.889 2.166 2.008", "H -0.612 -0.661 -1.786", "H -1.413 -1.618 1.869", "H -1.616 1.563 -0.420", "H 3.158 -0.358 -2.421", "H -0.128 1.891 0.128", "H -0.296 -0.432 3.485", "H -0.036 0.970 -3.495", "H 1.101 0.561 -2.457", "H -3.527 0.664 0.362", "H 2.392 -0.271 -1.072", "H -0.392 1.618 -1.469"]}, "run_times": ["search by a learned potential (OrbMol-v2) plus a model of solvation (27 atoms): 1,000 s on 32 vCPUs (AMD EPYC).", "convergence of saddles, with the descents to their ends, by B3LYP-D4 in C-PCM water, in PySCF, 4 runs (27 atoms): 809 to 1,121 s each on 16 vCPUs (AMD EPYC, Intel Xeon).", "relaxation of the lowest candidates by B3LYP-D4 in C-PCM water, in PySCF, 5 runs (27 atoms): 529 to 682 s each on 16 vCPUs (AMD EPYC).", "vibrations by B3LYP-D4 in C-PCM water, in PySCF, 9 runs (27 atoms): 637 to 865 s each on 32 vCPUs (AMD EPYC).", "search by a learned potential (OrbMol-v2) plus a model of solvation, 2 runs (13 to 14 atoms): 119 to 310 s each on 16 vCPUs (AMD EPYC).", "relaxation of the lowest candidates by B3LYP-D4 in C-PCM water, in PySCF (14 atoms): 239 s on 8 vCPUs (AMD EPYC).", "vibrations by B3LYP-D4 in C-PCM water, in PySCF (14 atoms): 208 s on 16 vCPUs (AMD EPYC).", "relaxation of the lowest candidates by B3LYP-D4 in C-PCM water, in PySCF, 4 runs (3 to 13 atoms): 17 to 107 s each on 4 vCPUs (AMD EPYC, Intel Xeon).", "vibrations by B3LYP-D4 in C-PCM water, in PySCF, 4 runs (3 to 13 atoms): 7 to 149 s each on 4 vCPUs (AMD EPYC, Intel Xeon).", "search by a learned potential (OrbMol-v2) plus a model of solvation, 3 runs (3 to 9 atoms): 10 to 198 s each on 4 vCPUs (AMD EPYC, Intel Xeon).", "def2-TZVPD single points in PySCF, in four functionals in SMD water, and in ωB97M-V also in C-PCM and a vacuum, 9 runs (27 atoms): 631 to 924 s each on 8 vCPUs (AMD EPYC, Intel Xeon).", "def2-TZVPD single points in PySCF, in four functionals in SMD water, and in ωB97M-V also in C-PCM and a vacuum, 5 runs (3 to 14 atoms): 18 to 388 s each on 4 vCPUs (AMD EPYC)."]}